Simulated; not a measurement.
{"formula": "KNa3Cu2P2", "space_group": "Pm", "property": "Bader charges", "method": {"name": "r²SCAN, with Bader's analysis of the density", "program": "our DFT code", "known_error": "In our tests on over 100 crystals, our DFT code's and VASP's mean charges of an element differed by 0.01 e in the median, and by about 0.3 e at most, in perchlorates, where our DFT code's match a calculation with all the electrons."}, "notes": ["A Bader charge is not an oxidation state: in a salt it's usually smaller, and in an alloy it also counts how the atoms share the space.", "Our own script averages the atoms' charges, and gives any maximum of the density on a bond between two like atoms of a non-metal or metalloid to those atoms."], "values": {"mean_charges_e": {"K": 0.71, "Na": 0.81, "Cu": -0.12, "P": -1.45}, "mean_basin_volumes_Å3": {"K": 20.1, "Na": 10.6, "Cu": 21.7, "P": 37.2}}, "structure": {"cell": {"a": 5.546, "b": 5.277, "c": 5.972, "beta": 103.94}, "sites": [["K", "1a", 0, 0, 0], ["Na", "1a", 0.3582, 0, 0.6699], ["Na", "1b", 0.0891, 0.5, 0.3703], ["Na", "1b", 0.7329, 0.5, 0.6896], ["Cu", "2c", 0.553, 0.2529, 0.1894], ["P", "1a", 0.7849, 0, 0.4536], ["P", "1b", 0.317, 0.5, 0.923]], "relaxed_in": "r²SCAN", "starting_structure": "a calculated one from the Open Quantum Materials Database"}, "ground_state": {"method": "r²SCAN", "program": "our DFT code", "energy_above_hull_meV_per_atom": 27, "magnetic_order": "none"}, "notes_on_the_results": {"notes": ["The remaining notes are on the crystal's structure and ground state.", "At its size, the gap in r²SCAN is typically 20 to 40% too narrow, by our tests, and can be under half the real one."]}, "run_times": {"this_property": ["Our DFT code, r²SCAN single point with Bader charges (8 atoms, 240 k-points): 44 s on 4 vCPUs (Intel Xeon)."]}}